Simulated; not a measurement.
{"formula": "KOH·4H2O", "space_group": "P2_1/c", "property": "band gap under pressure", "method": {"name": "r²SCAN+rVV10, from cells of slightly less and more volume with the shape and atoms relaxed, at 0 K", "program": "dft", "known_error": "In our tests of r²SCAN on nine mostly stiff crystals without moments, the gap's dE/d ln V was on average 1.0 eV from the measured one and its dE/dP 7 meV per GPa, though a soft crystal's error per GPa can be many times that."}, "notes": ["Its molecules, chains or layers are only weakly bound to one another, so the modulus, and any slope per GPa, is rough.", "The remaining notes are on the crystal's structure and ground state.", "The gap in r²SCAN+rVV10 is typically 20 to 30% too narrow, by our tests."], "structure": {"cell": {"a": 6.83, "b": 10.943, "c": 7.088, "beta": 98.21}, "sites": [["K", "4e", 0.0836, 0.1566, 0.1485], ["O", "4e", 0.0506, 0.0775, 0.7773], ["O", "4e", 0.1575, 0.6633, 0.0562], ["O", "4e", 0.3415, 0.1836, 0.4778], ["O", "4e", 0.3735, 0.6353, 0.5143], ["O", "4e", 0.4301, -0.0008, 0.717], ["H", "4e", 0.0298, 0.6027, 0.8426], ["H", "4e", 0.1789, 0.0552, 0.7431], ["H", "4e", 0.2393, 0.7364, 0.0458], ["H", "4e", 0.2535, 0.5998, 0.1094], ["H", "4e", 0.3849, 0.12, 0.5757], ["H", "4e", 0.4471, 0.2451, 0.4866], ["H", "4e", 0.3928, 0.5871, 0.3983], ["H", "4e", 0.4388, 0.585, 0.6239], ["H", "4e", 0.4767, 0.0483, 0.344]], "relaxed_in": "r²SCAN+rVV10", "starting_structure": "a measured one from the Crystallography Open Database"}, "values": {"gap_slope_with_pressure_meV_per_GPa": 182, "gap_slope_with_log_volume_eV": -3.67, "least_direct_gap_slope_with_log_volume_eV": -3.81, "hydrostatic_bulk_modulus_GPa": 20.2}, "ground_state": {"method": "r²SCAN+rVV10", "program": "dft", "energy_above_hull_meV_per_atom": 0, "band_gap_eV": 5.37, "magnetic_order": "none"}, "notes_on_the_results": {"notes": ["With 2% less and more volume (steps of 0.02 in ln V), and the shape and atoms relaxed, the pressure changes by +0.42 and −0.38 GPa, which is a bulk modulus of 20.2 GPa. Each 1% of volume changes a by 0.55%, b by 0.40% and c by 0.05%, and the angles too.", "The r²SCAN+rVV10 gap changes by +75 meV when squeezed and by −72 meV when stretched, so dE/d ln V is −3.67 eV and dE/dP is 181.9 meV per GPa.", "The least direct gap changes by +77 meV when squeezed and by −75 meV when stretched, so its dE/d ln V is −3.81 eV and its dE/dP is 188.7 meV per GPa.", "The remaining notes are on the crystal's structure and ground state.", "Its volume ends 6% smaller than in the measured structure from which it began. The calculation leaves out thermal and zero-point expansion."]}, "run_times": {"this_property": ["r²SCAN+rVV10 relaxation in a fixed cell, 9 runs (60 atoms, 84 k-points): from 19 s (1 step) to 43 s (6 steps) on 16 vCPUs (AMD EPYC), summing to 4.5 min.", "r²SCAN+rVV10 single point with band energies, 3 runs (60 atoms, bands at 29 k-points): from 9 s (18 k-points) to 14 s (24 k-points) on 16 vCPUs (AMD EPYC), summing to 35 s.", "Together these used 82 vCPU-minutes."]}}